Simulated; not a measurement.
{"formula": "CuCl", "space_group": "F-43m", "property": "the elastic constants, and the bulk, shear and Young's moduli", "method": {"name": "small strains, starting from the crystal as relaxed in r²SCAN+D3", "program": "our DFT code", "run_in": "r²SCAN+D3", "as_run": ["Our DFT code strained the relaxed crystal, in r²SCAN+D3."], "in_general": "The cell is strained slightly along each independent direction, its atoms are relaxed, and the elastic constants are read from the stresses, in the ground state's own method and magnetic order. The moduli are Hill's means for a dense polycrystal at 0 K. They say how a perfect crystal gives at first, and nothing of when it yields or breaks. Our DFT code, VASP or ABINIT gives the forces and stresses, and our own scripts fit the constants to them. Outside our DFT code they also relax the atoms, and they correct VASP's stress for its cutoff."}, "notes": ["Our DFT code strained the relaxed crystal, in r²SCAN+D3."], "structure": {"cell": {"a": 5.321}, "sites": [["Cu", "4a", 0, 0, 0], ["Cl", "4c", 0.25, 0.25, 0.25]], "relaxed_in": "r²SCAN+D3", "starting_structure": "a measured one from the Crystallography Open Database"}, "values": {"bulk_modulus_in_GPa": 60, "shear_modulus_in_GPa": 8, "Young's_modulus_in_GPa": 24}, "notes_on_the_results": {"notes": ["Elastic constants in GPa (atoms relaxed under strains of about 1%): C₁₁ = 66.9, C₁₂ = 57.3, C₄₄ = 12.0.", "A polycrystal, by Hill's mean: bulk modulus 60.5 GPa, shear modulus 8.3 GPa, Young's modulus 23.9 GPa, Poisson's ratio 0.43."]}, "run_times": {"this_calculation": ["Our DFT code, r²SCAN+D3 relaxation in a fixed cell for the elastic constants, 2 runs (2 atoms, 8×8×8 k-mesh, 3 steps): 8 to 9 s each on 4 vCPUs (Intel Xeon)."]}}